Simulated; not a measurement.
{"material": "amorphous Ge₁₀Te₆₃Se₂₇", "family": "selector and phase-change alloys", "design": {"base": "Te", "second": "Ge", "second_percent": 10, "third": "Se", "third_percent": 27, "fourth": null, "fourth_percent": 0}, "nominal_atomic_percent": {"Ge": 10.0, "Se": 27.0, "Te": 63.0}, "method": "One cell of this glass, which learned potentials quenched from the melt and DFT then relaxed. One cell's values scatter about the glass's. The melts were cooled under a load, which was chosen to bring six trial glasses near their measured densities. So fast a quench leaves more disorder than a real glass has, and the composition may really crystallise or unmix. The cells were relaxed in r²SCAN+rVV10 at one k-point, without spin, first by VASP and then more tightly by our DFT code, which moved this cell's atoms by up to 1.13 Å. The density, the neighbours, the spectrum and HSE06's levels are our DFT code's, of the cells as it left them. The moduli, the formation energy and any dielectric constant are VASP's, of the cells as VASP had left them. A cell counts as relaxed if no force is over 0.15 eV/Å. A learned potential proposes how the ions follow a strain or a field, and directions in which it slides are pinned. That can leave one cell's modulus a fifth too high. The moduli are Voigt's averages, an upper bound. Neighbours are counted within 0.4 Å of the sum of their covalent radii but not across four-membered rings, and their means are over the atoms. The mean bond length averages each kind of bond's median. The formation energy is from the elements' crystals and molecules, whose runs had their own cutoff and k-meshes, with no correction. The electrons' responses are plain r²SCAN's. The spectrum is our DFT code's, of independent electrons on a 2×2×2 mesh, with the empty bands raised by HSE06's shift. Tauc's line is fitted where α is 100,000 to 400,000 per cm. The index is at 1550 nm, from that spectrum alone. The index leaves out the defects' absorption, below the Tauc gap or under 0.25 eV in r²SCAN. From that cut up to the foot of the range of Tauc's fit, or to 0.2 eV above the cut if that is higher, ε₂ is capped by a curve of Tauc's form, (1 − cut/E)², which is scaled to meet the spectrum there, so that ε₂ falls to zero with no step. That shape is a choice. The cut, and the share of ε₂ that the cap keeps, are the whole glass's. A nearly gapless cell's index can be a fifth from the others'. In plain r²SCAN this cell's gap is 0.79 eV at Γ, but 0.70 eV on the spectrum's mesh, so a gap at Γ overstates its band gap.", "check_against_measurements": {"summary": "Against measurements on chalcogenide films and glasses, this method's mean error, and its root-mean-square error in a change, were: density 3% low and 4% (32 cases, and 1 with no value); Young's modulus 14% low and 20% (32 cases); index 7% high and 11% (18 cases); dielectric constant κ 4% high and 24% (8 cases, and 2 with no value); Tauc gap 22% low and 29% (27 cases). Over amorphous materials of all sorts, they were 1% high and 2% for 50 bond lengths, and 1% high and 13% for 53 coordination numbers. Between like materials the Tauc gap did no better than predicting no change. There were too few cases to judge dielectric constant κ. No formation energy or thermal conductivity was compared. The check didn't have the cap on the spectrum, or our DFT code's relaxation, spectra and levels, so the errors with those are untested.", "properties": {"density": {"bar": "met", "least_change_taken_as_resolved": "10%"}, "Young's modulus": {"bar": "missed, with an error in a change of 20%, against a bar of 13% and 44% for predicting no change", "least_change_taken_as_resolved": "22%"}, "refractive index": {"bar": "missed, with an error in a change of 11%, against a bar of 3.5% and 22% for predicting no change", "least_change_taken_as_resolved": "13%"}, "mean bond length": {"bar": "missed, with an error in a change of 2.7% among films, against a bar of 2% and 22% for predicting no change", "least_change_taken_as_resolved": "4%"}, "mean coordination number": {"bar": "missed, with an error in a change of 13% (15% among films), against a bar of 10% and 69% for predicting no change", "least_change_taken_as_resolved": "17%"}}, "failed": {"Tauc gap, between like materials": "an error in a change of 29%, against a bar of 9% and 24% for predicting no change"}}, "atoms_in_the_cell": {"Ge": 10, "Se": 27, "Te": 63}, "density_g_per_cm3": 5.181, "youngs_modulus_gpa": null, "mean_coordination": 2.32, "mean_bond_length_angstrom": 2.63, "formation_energy_ev_per_atom": 0.032, "refractive_index": 3.631, "tauc_gap_ev": 0.935, "bulk_modulus_gpa": null, "shear_modulus_gpa": null, "hse06_gap_between_levels_at_gamma_ev": 1.118, "failures": ["It gave no response to a field. As VASP had left it, its Born charges missed their sum rule by over 0.1 e an atom, as a stalled run's can, and it is left out."], "structure_from_the_learned_potential": {"cubic_cell_side_angstrom": 15.107, "positions_angstrom": {"Ge": [[11.589, 4.735, 10.07], [8.17, 8.32, 3.735], [5.002, 10.385, 8.619], [14.153, 1.902, 1.016], [9.95, 2.982, 8.26], [11.033, 9.621, 11.648], [9.661, 6.949, 12.268], [7.897, 10.301, 6.684], [13.958, 9.555, 1.492], [6.708, 1.731, 7.918]], "Se": [[10.333, 4.664, 12.105], [9.766, 8.181, 10.235], [7.978, 4.645, 1.092], [6.575, 11.979, 7.715], [11.152, 8.229, 13.586], [8.071, 0.231, 6.677], [13.522, 5.796, 10.972], [13.002, 9.778, 10.291], [9.368, 8.466, 1.646], [8.155, 2.351, 9.71], [14.571, 2.065, 7.753], [1.423, 1.939, 0.827], [13.471, 14.832, 1.691], [11.896, 2.431, 9.535], [9.607, 7.406, 5.402], [13.458, 3.496, 2.683], [10.214, 5.364, 8.243], [7.588, 10.554, 4.324], [10.785, 11.877, 14.836], [3.13, 11.496, 9.52], [6.127, 9.267, 10.434], [3.448, 7.898, 13.291], [13.753, 7.166, 1.124], [1.75, 8.179, 4.093], [7.309, 8.126, 7.391], [13.853, 10.677, 14.542], [2.889, 12.19, 14.557]], "Te": [[14.795, 7.141, 13.884], [12.758, 0.077, 12.946], [7.413, 4.443, 3.599], [15.051, 7.189, 9.492], [5.781, 4.967, 9.694], [12.784, 13.557, 9.177], [10.0, 0.56, 12.215], [12.36, 14.887, 5.778], [10.417, 13.261, 4.704], [14.076, 4.384, 6.702], [14.841, 13.582, 5.247], [13.145, 2.645, 13.807], [0.567, 14.253, 13.313], [7.462, 9.562, 0.33], [10.158, 12.65, 9.103], [3.736, 3.842, 3.279], [10.375, 5.51, 1.162], [1.349, 9.957, 2.35], [5.099, 10.42, 12.45], [10.425, 10.552, 7.29], [1.893, 1.64, 6.914], [5.997, 6.85, 3.686], [3.339, 5.984, 10.395], [8.584, 12.242, 0.953], [13.282, 7.74, 6.229], [11.825, 6.732, 4.179], [7.269, 6.971, 13.319], [5.163, 2.561, 0.381], [2.294, 6.061, 1.644], [4.695, 8.5, 6.833], [2.744, 11.881, 5.166], [4.087, 4.125, 13.366], [10.132, 12.014, 12.295], [4.466, 7.443, 0.489], [4.614, 11.287, 1.14], [1.12, 4.287, 14.829], [9.553, 2.091, 5.821], [13.956, 11.95, 11.21], [1.837, 12.956, 7.667], [4.34, 1.499, 10.989], [6.565, 0.661, 14.0], [12.156, 10.6, 3.073], [13.774, 10.441, 5.254], [4.638, 1.627, 4.898], [3.83, 14.174, 12.855], [6.292, 12.974, 12.129], [1.163, 9.477, 13.805], [6.747, 4.385, 12.321], [3.35, 14.57, 3.407], [7.579, 1.047, 3.022], [0.755, 14.523, 10.161], [1.677, 2.049, 10.079], [1.447, 5.353, 8.105], [10.996, 3.037, 2.313], [5.903, 3.823, 6.586], [0.574, 13.688, 0.99], [0.699, 1.146, 4.402], [9.85, 14.74, 2.278], [1.775, 9.443, 6.39], [4.943, 0.022, 8.709], [1.168, 4.141, 4.394], [9.123, 1.666, 14.557], [5.761, 13.64, 2.195]]}}, "structure_relaxed_by_dft": {"cubic_cell_side_angstrom": 15.173, "positions_angstrom": {"Ge": [[11.857, 4.31, 10.242], [8.322, 8.542, 3.649], [5.126, 10.54, 8.876], [14.498, 1.834, 0.375], [9.91, 2.628, 8.415], [10.999, 9.358, 11.392], [9.896, 6.613, 12.383], [7.798, 10.358, 6.639], [14.223, 10.31, 1.51], [6.415, 1.56, 8.067]], "Se": [[10.999, 4.496, 12.475], [9.768, 7.681, 10.24], [7.911, 4.507, 1.492], [6.546, 12.106, 7.665], [11.219, 8.253, 13.501], [7.64, 0.372, 6.404], [13.983, 5.219, 10.874], [13.002, 9.586, 10.139], [9.471, 8.34, 1.59], [8.075, 1.814, 9.772], [14.466, 2.674, 7.569], [1.708, 1.952, 0.38], [13.951, 15.074, 1.737], [11.854, 1.987, 9.688], [9.609, 7.446, 5.351], [13.645, 3.811, 1.266], [10.341, 4.995, 8.531], [7.872, 10.825, 4.258], [10.6, 11.72, 14.689], [3.447, 11.73, 10.081], [6.541, 9.482, 10.492], [3.589, 7.615, 13.423], [13.962, 8.063, 0.794], [1.912, 8.317, 3.792], [6.976, 8.265, 7.299], [14.541, 11.817, 14.815], [3.613, 11.898, 0.041]], "Te": [[14.6, 8.215, 13.467], [11.559, 14.131, 14.328], [7.028, 4.908, 3.858], [15.111, 6.949, 9.35], [6.067, 5.664, 9.67], [12.689, 13.303, 9.048], [9.823, 15.171, 12.451], [12.111, 15.062, 6.119], [10.251, 13.296, 5.132], [14.56, 4.872, 6.163], [14.568, 13.746, 5.652], [13.448, 1.517, 13.175], [15.161, 14.652, 12.399], [7.735, 9.31, 15.054], [9.978, 12.524, 9.07], [3.445, 4.411, 3.754], [10.445, 4.982, 1.327], [1.557, 10.489, 2.516], [5.52, 10.401, 12.636], [10.261, 10.212, 7.513], [1.631, 1.82, 6.823], [5.949, 7.437, 3.686], [3.413, 5.939, 10.392], [8.188, 11.918, 0.754], [13.354, 7.986, 6.051], [11.809, 6.958, 4.076], [7.572, 6.298, 13.481], [5.157, 2.716, 0.505], [2.232, 6.72, 1.771], [4.299, 8.801, 7.129], [2.392, 12.037, 4.99], [4.205, 4.017, 13.38], [9.918, 11.718, 11.888], [4.623, 7.661, 0.684], [5.382, 11.606, 1.991], [1.661, 4.313, 14.536], [9.328, 2.188, 5.852], [13.746, 11.854, 11.184], [1.792, 12.163, 8.159], [4.285, 1.363, 11.216], [6.505, 0.663, 14.449], [12.276, 11.088, 3.061], [13.79, 10.716, 5.28], [4.446, 2.096, 5.012], [3.881, 13.88, 13.585], [6.298, 13.086, 12.441], [1.82, 9.462, 13.343], [7.271, 4.129, 11.746], [3.062, 14.374, 3.782], [8.548, 1.52, 2.692], [0.569, 0.264, 9.809], [1.941, 2.603, 10.376], [1.865, 5.605, 7.917], [11.239, 2.464, 2.215], [5.372, 3.788, 7.177], [0.725, 13.52, 1.02], [0.353, 0.963, 4.502], [10.03, 14.341, 2.581], [1.325, 9.545, 7.427], [4.753, 14.975, 8.945], [0.618, 4.163, 3.75], [8.829, 2.141, 13.89], [5.797, 14.064, 3.071]]}}, "structure_as_vasp_had_left_it": {"cubic_cell_side_angstrom": 15.219, "positions_angstrom": {"Ge": [[12.048, 4.216, 10.146], [8.333, 8.584, 3.665], [5.232, 10.503, 8.977], [14.274, 1.874, 0.621], [10.229, 2.65, 8.187], [11.224, 9.384, 11.387], [9.911, 6.649, 12.073], [7.84, 10.391, 6.645], [14.252, 10.235, 1.512], [6.658, 1.694, 8.262]], "Se": [[10.582, 4.386, 12.041], [10.018, 7.847, 10.009], [7.781, 4.625, 1.438], [6.578, 12.09, 7.716], [11.274, 8.081, 13.401], [7.716, 0.365, 6.603], [14.117, 5.001, 11.026], [13.297, 9.678, 10.188], [9.529, 8.474, 1.592], [8.344, 2.516, 9.712], [14.616, 2.446, 7.657], [1.434, 2.145, 0.72], [13.75, 15.049, 1.828], [12.013, 1.879, 9.675], [9.641, 7.476, 5.336], [13.441, 3.772, 1.757], [11.039, 4.965, 8.143], [7.736, 10.831, 4.252], [10.695, 11.755, 14.693], [3.568, 11.766, 10.122], [6.637, 9.509, 10.655], [3.632, 7.879, 13.412], [13.925, 7.989, 0.791], [1.901, 8.324, 3.715], [7.104, 8.275, 7.322], [14.403, 11.815, 14.89], [3.272, 12.149, 15.002]], "Te": [[14.64, 8.071, 13.528], [11.775, 14.795, 13.896], [6.983, 4.945, 3.837], [15.115, 6.833, 9.524], [5.925, 5.586, 9.768], [12.786, 13.375, 8.986], [9.679, 0.536, 12.438], [12.151, 14.992, 5.917], [10.23, 13.254, 4.949], [14.541, 4.687, 6.226], [14.621, 13.648, 5.61], [13.48, 1.73, 13.341], [0.964, 14.916, 12.983], [7.705, 9.153, 15.119], [10.096, 12.608, 9.099], [3.488, 4.373, 3.864], [10.338, 5.0, 1.403], [1.56, 10.488, 2.409], [5.528, 10.473, 12.745], [10.36, 10.429, 7.347], [1.688, 1.624, 6.839], [5.96, 7.484, 3.678], [3.307, 6.174, 10.396], [8.294, 11.94, 0.336], [13.402, 7.824, 6.076], [11.835, 6.87, 4.075], [7.599, 6.565, 13.295], [4.847, 2.998, 0.519], [2.157, 6.735, 1.694], [4.393, 8.747, 7.239], [2.429, 11.908, 4.972], [3.849, 4.236, 13.41], [10.215, 11.721, 12.01], [4.576, 7.667, 0.661], [5.075, 11.596, 1.584], [1.202, 4.302, 14.567], [9.394, 2.047, 5.653], [13.947, 11.968, 11.084], [1.964, 12.079, 8.115], [4.362, 1.619, 11.376], [6.217, 0.906, 14.604], [12.366, 10.968, 3.148], [13.937, 10.559, 5.325], [4.583, 2.071, 4.987], [3.737, 14.235, 13.391], [6.855, 12.933, 13.259], [1.684, 9.549, 13.503], [6.818, 4.181, 12.11], [3.114, 14.286, 3.862], [8.305, 1.398, 2.788], [0.926, 15.123, 10.234], [1.961, 2.486, 10.232], [1.789, 5.57, 7.97], [11.05, 2.48, 2.367], [5.294, 3.706, 7.271], [0.51, 13.55, 1.047], [0.389, 0.83, 4.504], [9.921, 14.391, 2.432], [1.434, 9.409, 7.621], [5.255, 15.058, 9.409], [0.664, 4.051, 3.859], [8.619, 2.356, 14.221], [5.747, 13.901, 2.856]]}}, "notes_on_the_results": {"why_null": "Values of youngs_modulus_gpa, bulk_modulus_gpa and shear_modulus_gpa that aren't known to be sound are left out."}, "run_times": ["melt and quench on a learned NEP in LAMMPS, and an anneal on PET-MAD-S 1.6, 6 runs (100 atoms): 1,258 to 1,329 s each on 4 vCPUs (AMD EPYC).", "r²SCAN+rVV10 relaxation in our DFT code, 6 runs (100 atoms): 87 to 472 s each on 8 vCPUs (AMD EPYC, Intel Xeon).", "r²SCAN optical spectrum and HSE06 levels in our DFT code, 6 runs (100 atoms): 131 to 181 s each on 16 vCPUs (AMD EPYC)."]}